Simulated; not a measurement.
{"formula": "Sr2Rh3AgSn4", "space_group": "P-4m2", "property": "orbital make-up of the electronic states", "method": {"name": "r²SCAN, with Löwdin's projections of the states", "program": "our DFT code", "known_error": "In our tests on 61 crystals, our DFT code and VASP agreed within 0.05 eV on a centre and 1 point on a share nine times in ten, but another choice of orbitals often changes a share by 10 to 60% of itself, and typically moves a centre by 0.1 eV, or by 0.3 for an early metal's d and 0.7 for a metal's p."}, "notes": ["Our DFT code projects the states on free atoms' orbitals, made orthogonal by Löwdin's method, and our own script averages over energy, so counts and shares are approximate.", "A shell's centre is the mean energy of the middle 80% of its filled states, over all its element's atoms, and its marks are the means around their 10% and 90% points. Its count includes its share of the bonds, so a formally empty shell has one too.", "Energies are from the Fermi level, and states are counted down to −12 eV, or −17 for Sn 5s and Sn 5p. A shell may have gaps between its marks, so its centre is a mean and needn't be a level. Weight in a distant band can pull a mark far out, and the centre too.", "Densities of states are of both spins, and are converged to about 5%, except beside narrow peaks and in dips. Those at the Fermi level are averaged over about 0.1 eV, so beside a steep edge they take in its tail.", "The rest of the states lies in shells that aren't named, such as most elements' outer s, or in no orbital, as between the atoms. Most metals' empty p shells aren't projected on, so their neighbours' counts and shares take in part of that weight.", "The empty d shell of Sr is projected on for the shares, and not for the counts.", "The d shell of Sr is wide enough to take in part of the neighbours' states, so its weight at the Fermi level can be too high.", "These states are calculated without spin–orbit coupling, which would split Sn 5p."], "structure": {"cell": {"a": 4.658, "c": 10.579}, "sites": [["Sr", "2g", 0, 0.5, 0.2473], ["Rh", "1a", 0, 0, 0], ["Rh", "2g", 0, 0.5, 0.6229], ["Ag", "1b", 0.5, 0.5, 0], ["Sn", "1c", 0.5, 0.5, 0.5], ["Sn", "1d", 0, 0, 0.5], ["Sn", "2g", 0, 0.5, 0.8696]], "relaxed_in": "r²SCAN", "starting_structure": "a calculated one from the Alexandria database"}, "values": {"filled_shells": {"Rh 4d": {"electrons_per_atom": 8.6, "centre_eV": -2.2, "lower_mark_eV": -3.7, "upper_mark_eV": -0.9}, "Ag 4d": {"electrons_per_atom": 9.8, "centre_eV": -5.48, "lower_mark_eV": -6.0, "upper_mark_eV": -4.5}, "Sn 5s": {"electrons_per_atom": 1.5, "centre_eV": -7.7, "lower_mark_eV": -9.1, "upper_mark_eV": -3.2}, "Sn 5p": {"electrons_per_atom": 2.9, "centre_eV": -2.81, "lower_mark_eV": -5.4, "upper_mark_eV": -0.5}}, "states_at_the_fermi_level_per_eV_per_atom": 0.57, "mean_states_per_eV_per_atom_in_ranges_from_the_fermi_level": {"−1.5 to 0 eV": 0.62, "−0.3 to 0 eV": 0.64, "0 to 0.3 eV": 0.59, "0 to 1.5 eV": 0.45}, "shares_at_the_fermi_level_percent": {"Rh 4d": 36, "Sn 5p": 36, "Sr 4d": 17, "Sn 5s": 3, "Ag 4d": 1, "the rest": 7}, "states_at_the_fermi_level_per_eV_per_atom_of_its_element": {"Sr 4d": 0.49, "Rh 4d": 0.68, "Ag 4d": 0.075, "Sn 5s": 0.05, "Sn 5p": 0.51}}, "ground_state": {"method": "r²SCAN", "program": "our DFT code", "energy_above_hull_meV_per_atom": 52, "magnetic_order": "none"}, "notes_on_the_results": {"notes": ["Within 1.5 eV of the Fermi level the density of states, per eV and atom and averaged over about 0.1 eV, is highest (0.98) at the lower end of that range. Within 1.5 eV of the Fermi level it is lowest (0.36) at +1.35 eV."]}, "run_times": {"this_property": ["Our DFT code, r²SCAN single point with density of states, 2 runs (10 atoms, 256 k-points, 1,372-point k-mesh for the density of states): 29 to 83 s each on 16 vCPUs.", "Of these, the runs added for the analysis of the shells (methods run: r²SCAN) used 7.7 vCPU-minutes.", "Of these, the runs added for the analysis of the Fermi level (methods run: r²SCAN) used 22 vCPU-minutes.", "A calculation may also rest on runs that weren't added for it."]}}